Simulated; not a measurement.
{"formula": "Y3BiO7", "space_group": "P-1", "property": "vacancy", "of": {"defect": "O vacancy", "site": ["O", "2i", 0.2964, 0.0712, 0.5145], "charge": 0}, "method": {"name": "r²SCAN supercell, relaxed in a fixed cell", "program": "dft", "known_error": "In 25 pure metals the vacancy's energy was 0.3 eV from the measured one on average and up to 1.1 eV off, and O's in twelve oxides 0.8 eV and up to 1.9; no alloy or metallic compound was checked, and of magnetic compounds only two oxides, whose O vacancies were 0.3 and 0.9 eV too high."}, "notes": ["It is in a supercell of 88 atoms that repeats every 10.1 Å.", "In the compound the chemical potential of O is at most its element's, and wherever it is lower, the vacancy costs less by as much.", "Only the neutral defect was calculated, though in a crystal with a gap a charged one may cost less.", "An element's sites are numbered in the order in which the structure lists them.", "The values leave out spin–orbit coupling.", "The remaining notes are on the crystal's structure and ground state.", "The gap in r²SCAN is typically 20 to 30% too narrow, by our tests."], "caution": "The crystal's structure or ground state is in some doubt; see the notes after the results.", "values": {"formation_energy_with_its_atom_put_in_its_element_eV": 1.71, "the_same_with_no_atom_moved_eV": 3.64, "element_as": "O₂ molecules", "change_of_net_moment_muB": 0.0}, "structure": {"cell": {"a": 6.497, "b": 6.488, "c": 7.643, "alpha": 73.1, "beta": 89.69, "gamma": 81.3}, "sites": [["Y", "2i", 0.2651, 0.4768, 0.3869], ["Y", "2i", 0.271, 0.4629, 0.8827], ["Y", "2i", 0.462, 0.9944, 0.2516], ["Bi", "1a", 0, 0, 0], ["Bi", "1b", 0, 0, 0.5], ["O", "2i", 0.0672, 0.6517, 0.6206], ["O", "2i", 0.0741, 0.6708, 0.0366], ["O", "2i", 0.1209, 0.9013, 0.2754], ["O", "2i", 0.2964, 0.0712, 0.5145], ["O", "2i", 0.2996, 0.0759, 0.9517], ["O", "2i", 0.4436, 0.3515, 0.1671], ["O", "2i", 0.4545, 0.3624, 0.6555]], "relaxed_in": "r²SCAN", "starting_structure": "a guess, made by putting other elements into another crystal's structure, and relaxing or resizing it with learned potentials"}, "ground_state": {"method": "r²SCAN", "program": "dft", "energy_above_hull_meV_per_atom": 0, "magnetic_order": "none"}, "notes_on_the_results": {"notes": ["Of the sites that DFT relaxed, the cheapest is O4.", "Relaxing moves the nearest atoms: 1 Bi by 0.14 Å inwards; 2 Y by 0.16 Å outwards on average. The only distance that shortens by 0.4 Å or more, to under 3.6 Å, is Bi–O, from 4.03 to 3.60 Å.", "The crystal's gap in r²SCAN is 2.09 eV, and the vacancy leaves no level deep in it, and no free electrons or holes. Its filled levels lie up to about 0.3 eV above the valence band, so any electrons that it frees lie there or lower.", "A learned potential (PET-OMat) gave DFT its first guesses, and found no other low minimum by pushing the atoms around this vacancy. From the undistorted crystal, DFT reached the same energy. Also relaxed: O2, 0.04 eV higher (its largest move is O's 0.26 Å and its highest filled level lies about 0.6 eV above the valence band); O7, 0.40 eV higher (its largest move is O's 0.65 Å and its highest filled level lies about 0.7 eV above the valence band); O3, 0.49 eV higher (its largest move is O's 0.43 Å and its highest filled level lies about 0.4 eV above the valence band); O1, 0.65 eV higher; O5, 0.85 eV higher. A further site was relaxed only with that potential, which puts O6 higher, though it can misrank them.", "The remaining notes are on the crystal's structure and ground state.", "Learned potentials relaxed some other structures of this formula and put them higher, and DFT didn't calculate them, so one may still be lower."]}, "run_times": {"this_property": ["The learned potential PET-OMat, relaxations of a supercell with a vacancy (87 atoms, 7 defect positions): 2.1 min on 16 vCPUs (AMD EPYC).", "r²SCAN relaxation in a fixed cell, 13 runs (8 k-points): from 43 s (88 atoms, 5 steps) to 1.8 min (87 atoms, 15 steps) on 16 vCPUs (AMD EPYC), summing to 13 min.", "r²SCAN single point, 33 runs: from 10 s (22 atoms, 72 k-points) to 58 s (87 atoms, 8 k-points, spin-polarised) on 16 vCPUs (AMD EPYC), summing to 24 min.", "r²SCAN single point (22 atoms, 32 k-points): 20 s on 4 vCPUs (AMD EPYC).", "Together these used 11 vCPU-hours.", "Its runs, timed or not, include those on the perfect crystal, but not any shared ones behind its element's energy."]}}